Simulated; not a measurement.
{"formula": "HoAl3", "space_group": "R-3m", "property": "orbital make-up of the electronic states", "method": {"name": "r²SCAN, with Löwdin's projections of the states", "program": "our DFT code", "known_error": "In our tests on 61 crystals, our DFT code and VASP agreed within 0.05 eV on a centre and 1 point on a share nine times in ten, but another choice of orbitals often changes a share by 10 to 60% of itself, and typically moves a centre by 0.1 eV, or by 0.3 for an early metal's d and 0.7 for a metal's p."}, "notes": ["Our DFT code projects the states on free atoms' orbitals, made orthogonal by Löwdin's method, and our own script averages over energy, so counts and shares are approximate.", "A shell's centre is the mean energy of the middle 80% of its filled states, over all its element's atoms, and its marks are the means around their 10% and 90% points. Its count includes its share of the bonds, so a formally empty shell has one too.", "Energies are from the Fermi level, and states are counted down to −17 eV. A shell may have gaps between its marks, so its centre is a mean and needn't be a level. Weight in a distant band can pull a mark far out, and the centre too.", "Densities of states are of both spins, and are converged to about 5%, except beside narrow peaks and in dips. Those at the Fermi level are averaged over about 0.1 eV, so beside a steep edge they take in its tail.", "The rest of the states lies in shells that aren't named, such as most elements' outer s, or in no orbital, as between the atoms. Most metals' empty p shells aren't projected on, so their neighbours' counts and shares take in part of that weight.", "The d shell of Ho is wide enough to take in part of the neighbours' states, so its weight in the filled states and at the Fermi level can be too high.", "The remaining notes are on the crystal's structure and ground state.", "Ho is calculated as trivalent, with its 4f electrons held in the core, so their moment and levels are left out. Its PAW file is pslibrary's, regenerated with an added f projector that was set by agreement with VASP."], "values": {"filled_shells": {"Ho 5d": {"electrons_per_atom": 2.7, "centre_eV": -2.46, "lower_mark_eV": -5.6, "upper_mark_eV": -0.6}, "Al 3p": {"electrons_per_atom": 2.0, "centre_eV": -3.3, "lower_mark_eV": -7.3, "upper_mark_eV": -0.9}}, "states_at_the_fermi_level_per_eV_per_atom": 0.27, "mean_states_per_eV_per_atom_in_ranges_from_the_fermi_level": {"−1.5 to 0 eV": 0.36, "−0.3 to 0 eV": 0.28, "0 to 0.3 eV": 0.25, "0 to 1.5 eV": 0.37}, "shares_at_the_fermi_level_percent": {"Al 3p": 48, "Ho 5d": 37, "the rest": 15}, "states_at_the_fermi_level_per_eV_per_atom_of_its_element": {"Ho 5d": 0.4, "Al 3p": 0.18}}, "structure": {"cell": {"a": 6.052, "c": 35.683}, "sites": [["Ho", "3a", 0, 0, 0], ["Ho", "6c", 0, 0, 0.131], ["Ho", "6c", 0, 0, 0.4001], ["Al", "9e", 0.5, 0, 0], ["Al", "18h", 0.1495, 0.8505, 0.7328], ["Al", "18h", 0.1638, 0.8362, 0.1998]], "relaxed_in": "r²SCAN", "starting_structure": "a calculated one from the Materials Project"}, "ground_state": {"method": "r²SCAN", "program": "our DFT code", "energy_above_hull_meV_per_atom": 0, "magnetic_order_without_4f_moments": "none"}, "notes_on_the_results": {"notes": ["Within 1.5 eV of the Fermi level the density of states, per eV and atom and averaged over about 0.1 eV, is highest (0.55) at the lower end of that range. Within 1.5 eV of the Fermi level it is lowest (0.24) at +0.35 eV."]}, "run_times": {"this_property": ["Our DFT code, r²SCAN single point with density of states (20 atoms, 7×7×7 k-mesh, 13×13×13 k-mesh for the density of states): 46 s on 16 vCPUs (AMD EPYC)."]}}